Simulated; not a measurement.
{"formula": "Ge3N4", "space_group": "P6_3/m", "property": "cell", "units": {"volume": "Å³ per atom", "a": "Å", "c": "Å"}, "notes": ["A calculated cell leaves out zero-point and thermal expansion, unless its method names them.", "The starting structure is a calculated one from the Materials Project, with 14 atoms in the primitive cell.", "A method without structure_from relaxed the crystal itself. Its time sums all of its runs on this crystal, with any search of magnetic orders. A method with structure_from starts from that ground state, whose runs its time leaves out, and so does one with relaxed_again_from, which then relaxes the crystal by its own method. Runs on elements and free atoms, which many crystals share, are mostly left out too. Machines differ, so like runs' times can differ severalfold. K-points are counted before symmetry."], "calculated": {"learned potentials": [{"method": "MACE-MPA-0 (a learned potential that was trained on PBE), at its own relaxed structure and not DFT's", "program": "UPET 0.3.1; MACE 0.3.16; ASE 3.30", "calculation": "a look by learned potentials", "values": {"volume": 12.66}, "vCPU_hours": 0.19, "longest_run": "The learned potentials MACE-MPA-0, PET-MAD, PET-OMat and PET-OMATPES, relaxation in each (28 atoms): 43 s on 4 vCPUs (AMD EPYC)", "time_is_shared_with": ["PET-MAD", "PET-OMATPES", "PET-OMat"]}, {"method": "PET-MAD (a learned potential that was trained on r²SCAN), at its own relaxed structure and not DFT's", "program": "UPET 0.3.1; MACE 0.3.16; ASE 3.30", "calculation": "a look by learned potentials", "values": {"volume": 12.31}, "vCPU_hours": 0.19, "longest_run": "The learned potentials MACE-MPA-0, PET-MAD, PET-OMat and PET-OMATPES, relaxation in each (28 atoms): 43 s on 4 vCPUs (AMD EPYC)", "time_is_shared_with": ["PET-OMATPES", "PET-OMat", "MACE-MPA-0"]}, {"method": "PET-OMat (a learned potential that was trained on PBE), at its own relaxed structure and not DFT's", "program": "UPET 0.3.1; MACE 0.3.16; ASE 3.30", "calculation": "a look by learned potentials", "values": {"volume": 12.7}, "vCPU_hours": 0.19, "longest_run": "The learned potentials MACE-MPA-0, PET-MAD, PET-OMat and PET-OMATPES, relaxation in each (28 atoms): 43 s on 4 vCPUs (AMD EPYC)", "time_is_shared_with": ["PET-MAD", "PET-OMATPES", "MACE-MPA-0"]}, {"method": "PET-OMATPES (a learned potential that was trained on r²SCAN), at its own relaxed structure and not DFT's", "program": "UPET 0.3.1; MACE 0.3.16; ASE 3.30", "calculation": "a look by learned potentials", "values": {"volume": 12.38}, "vCPU_hours": 0.19, "longest_run": "The learned potentials MACE-MPA-0, PET-MAD, PET-OMat and PET-OMATPES, relaxation in each (28 atoms): 43 s on 4 vCPUs (AMD EPYC)", "time_is_shared_with": ["PET-MAD", "PET-OMat", "MACE-MPA-0"]}], "the local density approximation": [{"method": "LDA", "program": "our DFT code", "values": {"volume": 12.09, "a": 7.992, "c": 3.059}, "vCPU_hours": 0.029, "longest_run": "Our DFT code, LDA single point with band energies (14 atoms, 72 k-points, bands at 64 k-points): 7 s on 4 vCPUs (AMD EPYC)"}], "GGAs": [{"method": "AM05", "program": "VASP 6.6.1", "values": {"volume": 12.35, "a": 8.052, "c": 3.081}}, {"method": "BLYP", "program": "our DFT code", "values": {"volume": 13.08, "a": 8.2, "c": 3.144}, "vCPU_hours": 0.048, "longest_run": "Our DFT code, BLYP relaxation (14 atoms, 72 k-points, 6 steps): 16 s on 4 vCPUs (AMD EPYC)"}, {"method": "PBE", "program": "VASP 6.6.1", "values": {"volume": 12.71, "a": 8.125, "c": 3.113}}, {"method": "PBE", "program": "our DFT code", "values": {"volume": 12.73, "a": 8.13, "c": 3.114}, "vCPU_hours": 0.039, "longest_run": "Our DFT code, PBE relaxation (14 atoms, 72 k-points, 6 steps): 12 s on 4 vCPUs (AMD EPYC)"}, {"method": "PBEsol", "program": "our DFT code", "values": {"volume": 12.39, "a": 8.057, "c": 3.084}, "vCPU_hours": 0.044, "longest_run": "Our DFT code, PBEsol relaxation (14 atoms, 72 k-points, 5 steps): 16 s on 4 vCPUs (AMD EPYC)"}, {"method": "PBEsol", "program": "VASP 6.6.1", "values": {"volume": 12.38, "a": 8.055, "c": 3.084}}, {"method": "revPBE", "program": "our DFT code", "values": {"volume": 12.92, "a": 8.169, "c": 3.129}, "vCPU_hours": 0.049, "longest_run": "Our DFT code, revPBE relaxation (14 atoms, 72 k-points, 7 steps): 17 s on 4 vCPUs (AMD EPYC)"}, {"method": "RPBE", "program": "our DFT code", "values": {"volume": 12.99, "a": 8.184, "c": 3.135}, "vCPU_hours": 0.033, "longest_run": "Our DFT code, RPBE relaxation (14 atoms, 72 k-points, 7 steps): 7 s on 4 vCPUs (AMD EPYC)"}], "GGAs with dispersion forces": [{"method": "BEEF-vdW", "program": "VASP 6.6.1", "values": {"volume": 12.79, "a": 8.139, "c": 3.12}}, {"method": "optB86b-vdW", "program": "VASP 6.6.1", "values": {"volume": 12.54, "a": 8.088, "c": 3.098}}, {"method": "optB88-vdW", "program": "VASP 6.6.1", "values": {"volume": 12.66, "a": 8.113, "c": 3.109}}, {"method": "PBE+D3", "program": "our DFT code", "values": {"volume": 12.52, "a": 8.083, "c": 3.098}, "vCPU_hours": 0.051, "longest_run": "Our DFT code, PBE+D3 relaxation (14 atoms, 72 k-points, 6 steps): 17 s on 4 vCPUs (AMD EPYC)"}, {"method": "rev-vdW-DF2", "program": "VASP 6.6.1", "values": {"volume": 12.56, "a": 8.093, "c": 3.1}}, {"method": "revPBE+D3", "program": "our DFT code", "values": {"volume": 12.49, "a": 8.075, "c": 3.096}, "vCPU_hours": 0.051, "longest_run": "Our DFT code, revPBE+D3 relaxation (14 atoms, 72 k-points, 6 steps): 17 s on 4 vCPUs (AMD EPYC)"}, {"method": "rVV10", "program": "VASP 6.6.1", "values": {"volume": 12.94, "a": 8.169, "c": 3.135}}, {"method": "vdW-DF-cx", "program": "VASP 6.6.1", "values": {"volume": 12.43, "a": 8.066, "c": 3.09}}, {"method": "vdW-DF2", "program": "VASP 6.6.1", "values": {"volume": 13.44, "a": 8.272, "c": 3.176}}, {"method": "vdW-DF3-opt2", "program": "VASP 6.6.1", "values": {"volume": 12.52, "a": 8.085, "c": 3.097}}], "meta-GGAs": [{"method": "LAK", "program": "VASP 6.6.1", "values": {"volume": 12.7, "a": 8.119, "c": 3.115}}, {"method": "MS2", "program": "VASP 6.6.1", "values": {"volume": 12.37, "a": 8.051, "c": 3.085}}, {"method": "OFR2", "program": "VASP 6.6.1", "values": {"volume": 12.39, "a": 8.059, "c": 3.084}}, {"method": "revTPSS", "program": "VASP 6.6.1", "values": {"volume": 12.64, "a": 8.114, "c": 3.105}}, {"method": "r²SCAN", "program": "our DFT code", "values": {"volume": 12.33, "a": 8.044, "c": 3.08}, "vCPU_hours": 0.052, "longest_run": "Our DFT code, r²SCAN single point with band energies (14 atoms, 72 k-points, bands at 67 k-points): 12 s on 4 vCPUs (AMD EPYC)"}, {"method": "r²SCAN", "program": "VASP 6.6.1", "values": {"volume": 12.41, "a": 8.061, "c": 3.088}}, {"method": "r²SCAN", "program": "ABINIT 10.8.3", "values": {"volume": 12.39, "a": 8.057, "c": 3.086}}, {"method": "r²SCAN+D3", "program": "our DFT code", "values": {"volume": 12.24, "a": 8.023, "c": 3.074}, "vCPU_hours": 0.052, "longest_run": "Our DFT code, r²SCAN+D3 relaxation (14 atoms, 72 k-points, 5 steps): 16 s on 4 vCPUs (AMD EPYC)"}, {"method": "r²SCAN+D4", "program": "our DFT code", "values": {"volume": 12.24, "a": 8.024, "c": 3.074}, "vCPU_hours": 0.038, "longest_run": "Our DFT code, r²SCAN+D4 single point with band energies (14 atoms, 72 k-points, bands at 68 k-points): 9 s on 4 vCPUs (AMD EPYC)"}, {"method": "r²SCAN+rVV10", "program": "our DFT code", "values": {"volume": 12.26, "a": 8.028, "c": 3.076}, "vCPU_hours": 0.077, "longest_run": "Our DFT code, r²SCAN+rVV10 relaxation (14 atoms, 72 k-points, 5 steps): 17 s on 4 vCPUs (AMD EPYC)"}, {"method": "r²SCAN-L", "program": "VASP 6.6.1", "values": {"volume": 12.44, "a": 8.067, "c": 3.09}}, {"method": "SCAN", "program": "VASP 6.6.1", "values": {"volume": 12.37, "a": 8.052, "c": 3.084}}], "hybrid functionals": [{"method": "B3LYP", "program": "our DFT code", "values": {"volume": 12.59, "a": 8.097, "c": 3.104}, "vCPU_hours": 0.41, "longest_run": "Our DFT code, B3LYP relaxation (14 atoms, 54 k-points, 5 steps): 60 s on 16 vCPUs (Intel Xeon)"}, {"method": "HSE06", "program": "our DFT code", "values": {"volume": 12.29, "a": 8.035, "c": 3.079}, "vCPU_hours": 0.49, "longest_run": "Our DFT code, HSE06 relaxation (14 atoms, 54 k-points, 4 steps): 75 s on 16 vCPUs (AMD EPYC)"}, {"method": "HSE06", "program": "VASP 6.6.1", "values": {"volume": 12.28, "a": 8.031, "c": 3.078}}, {"method": "HSE06+D3", "program": "our DFT code", "values": {"volume": 12.1, "a": 7.99, "c": 3.064}, "vCPU_hours": 0.31, "longest_run": "Our DFT code, HSE06+D3 relaxation (14 atoms, 54 k-points, 4 steps): 24 s on 16 vCPUs (AMD EPYC)"}, {"method": "HSEsol", "program": "our DFT code", "values": {"volume": 12.08, "a": 7.989, "c": 3.06}, "vCPU_hours": 0.93, "longest_run": "Our DFT code, HSEsol relaxation (14 atoms, 54 k-points, 5 steps): 2.8 min on 16 vCPUs (Intel Xeon)"}, {"method": "PBE0", "program": "our DFT code", "values": {"volume": 12.29, "a": 8.034, "c": 3.078}, "vCPU_hours": 0.41, "longest_run": "Our DFT code, PBE0 relaxation (14 atoms, 54 k-points, 4 steps): 56 s on 16 vCPUs (Intel Xeon)"}, {"method": "r²SCAN0", "program": "our DFT code", "values": {"volume": 12.09, "a": 7.99, "c": 3.061}, "vCPU_hours": 0.5, "longest_run": "Our DFT code, r²SCAN0 relaxation (14 atoms, 54 k-points, 5 steps): 81 s on 16 vCPUs (Intel Xeon)"}, {"method": "r²SCANh", "program": "our DFT code", "values": {"volume": 12.23, "a": 8.021, "c": 3.072}, "vCPU_hours": 0.14, "H100_GPU_hours": 0.0013, "longest_run": "Our DFT code, r²SCANh single point (14 atoms, 72 k-points): 18 s on 16 vCPUs (AMD EPYC)"}]}}